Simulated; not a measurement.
{"formula": "BaCuScTeS2", "space_group": "Cmcm", "property": "band gap", "method": {"name": "HSE06, without phonons or spin–orbit coupling, but for the values that name the coupling", "program": "dft", "known_error": "In our tests on 80 compounds of Cu or Ag, HSE06 missed the measured gap by 0.35 eV on average, and was usually too narrow."}, "notes": ["The change that spin–orbit coupling makes to the gap is from HSE06 made self-consistent with it.", "Coordinates of k are in the reciprocal axes of the conventional cell."], "structure": {"cell": {"a": 3.984, "b": 14.311, "c": 10.481}, "sites": [["Ba", "4c", 0, 0.2195, 0.25], ["Cu", "4c", 0, 0.5264, 0.25], ["Sc", "4a", 0, 0, 0], ["Te", "4c", 0, 0.9121, 0.25], ["S", "8f", 0, 0.387, 0.5656]], "relaxed_in": "r²SCAN+rVV10", "starting_structure": "a calculated one from the Open Quantum Materials Database"}, "values": {"band_gap_eV": 0.96, "gap_type": "indirect", "valence_top_at": "Γ", "conduction_bottom_at": "zone-boundary point k = (0, 1, 0)", "least_direct_gap_eV": 1.06, "least_direct_gap_at": "zone-boundary point k = (0, 1, 0)", "band_gap_with_spin_orbit_eV": 0.9, "least_direct_gap_with_spin_orbit_eV": 0.98}, "ground_state": {"method": "r²SCAN+rVV10", "program": "dft", "energy_above_hull_meV_per_atom": 86, "band_gap_eV": 0.46, "band_gap_with_spin_orbit_eV": 0.42, "magnetic_order": "none"}, "run_times": {"this_property": ["HSE06 single point with band energies (12 atoms, 81 k-points, bands at 5 k-points): 27 s on 16 vCPUs (AMD EPYC).", "HSE06 single point, 2 runs (12 atoms): 14 s (20 k-points) and 32 s (81 k-points) on 16 vCPUs (AMD EPYC).", "HSE06+SOC single point (12 atoms, 20 k-points): 69 s on 16 vCPUs (AMD EPYC).", "Together these used 38 vCPU-minutes."]}}